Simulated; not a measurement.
{"formula": "KMnCl3·2H2O", "space_group": "P-1", "property": "lattice thermal conductivity", "of": {"temperature_K": 600}, "method": {"name": "the phonons' Boltzmann equation with three-phonon, four-phonon and isotope scattering but none by spins, and wave-like tunnelling between branches, on forces from r²SCAN+U", "program": "The DFT code, phono3py 4.13 and FourPhonon 1.3, with our own scripts for the force constants", "known_error": "In our tests near 300 K, some in PBEsol, crystals that were too anharmonic for this method or had imaginary modes came out at 0.3 to 4 times the measured value."}, "notes": ["The forces are those of the ferromagnetic state that was calculated, at 0 K. Heat that the spins carry is left out, and so is their scattering of phonons. That scattering would lower the lattice's part, above all where the spins are disordered. In our test at 300 K, MnF₂, MnO and MnTe, and NiO and Fe₂O₃ with a U, came out at 0.7 to 1.4 times their measured conductivities, but Cr₂O₃ at 3.4 times.", "An element's sites are numbered in the order in which the structure lists them.", "Wavevectors q are in the reciprocal axes of the conventional cell.", "The remaining notes are on the crystal's structure and ground state.", "In our tests on five chlorides and bromides, the gap in r²SCAN with a U was up to 1.5 eV too narrow.", "r²SCAN+U can choose the wrong magnetic order, or give one to a crystal that really has none."], "caution": "Some of these results are doubtful; see the notes after them.", "structure": {"cell": {"a": 6.412, "b": 6.916, "c": 9.269, "alpha": 69.12, "beta": 88.93, "gamma": 67.57}, "sites": [["K", "2i", 0.0824, 0.1414, 0.1967], ["Mn", "2i", 0.3792, 0.4673, 0.3248], ["O", "2i", 0.267, 0.2149, 0.4808], ["O", "2i", 0.4691, 0.7384, 0.166], ["H", "2i", 0.1056, 0.2653, 0.4927], ["H", "2i", 0.3452, 0.0938, 0.5805], ["H", "2i", 0.3753, 0.2775, 0.8131], ["H", "2i", 0.4537, 0.7529, 0.0573], ["Cl", "2i", 0.0027, 0.3442, 0.8341], ["Cl", "2i", 0.243, 0.7037, 0.4978], ["Cl", "2i", 0.4404, 0.7993, 0.812]], "relaxed_in": "r²SCAN+U (U = 1.7 eV on Mn)", "starting_structure": "a measured one from the Crystallography Open Database"}, "values": {"conductivity_W_per_m_K": null}, "ground_state": {"method": "r²SCAN+U", "program": "dft", "energy_above_hull_meV_per_atom": 0, "magnetic_order": "ferromagnetic", "kind_of_order_is_decided_in_this_method": false}, "notes_on_the_results": {"notes": ["The conductivity isn't settled, since in displacements as large as thermal motion's at 600 K the cubic forces are 32.6% of the harmonic ones, and we trust force constants of the lattice at rest only up to 30%. The fitted force constants give no imaginary phonon.", "Its phonons' widths are on average 44.2% of their frequencies, counting none as over 100%, where we trust this perturbation theory only up to 8%. Without four-phonon scattering, whose calculated rates are unsure once they are so high, the mean width would be 10.4%. The solution itself came to 1.31 W/(m K), as a mean over directions. That and the figures below may be far off, and count as no values. In our tests, crystals that were too anharmonic mostly came out at 0.4 to 0.9 times their measured conductivities, but CuI at 4 times. The force constants were fitted to the forces in 142 randomly displaced supercells, with Born charges found by perturbation theory with PBEsol+U, on the crystal as relaxed in that, with a U of 3.9 eV on Mn.", "By direction, the solution came to 1.72 W/(m K) along a, 0.59 along b and 1.33 along c, and its principal values are 0.57, 1.32 and 2.05. The lowest lies 9° from b.", "The heat capacity is 2.08 MJ/(m³ K). In displacements as large as classical thermal motion's, the cubic forces are 33% of the harmonic ones. The strongest bonds set that figure, which says little of a loosely held atom. Over all the modes, most of which carry little heat, the phonons' widths are on average 44.2% of their frequencies, and would be 10.4% without four-phonon scattering. Four-phonon collisions make 53% of the scattering of those that carry the heat.", "Half of the heat is carried by phonons below 33 cm⁻¹, and nine tenths below 136, in a spectrum that reaches 3581 and whose widest gap runs from 1644 to 3462. Half is carried by free paths of over 2.0 nm, in modes that hold 0.65% of the heat capacity. Half is carried by phonons that are faster than 1.9 km/s, and half by those that live longer than 0.94 ps. These medians follow whichever modes still carry the heat, so more scattering can raise them. Those figures are of the mean over directions. In the worst one, half of the heat is carried by modes that hold 0.43% of the heat capacity, and the carriers' velocities have a median component that way of 1.3 km/s, and their lifetimes a median of 1.0 ps. In the best, those are 0.53%, 1.4 km/s and 0.81 ps.", "By frequency, in steps of 25 cm⁻¹ from zero, the shares of the heat are 31, 39, 9, 7, 3, 3, 2, 1 and 2%, with 4% above 225. By branch, counted from the lowest at each wavevector, the first 6 carry 28, 24, 20, 3, 1 and 1%, and the other 60 together 22%.", "These are the 8 modes with the largest shares of the heat on this mesh of 315 wavevectors, each with its number of equivalent wavevectors, its frequency, speed and lifetime, and their joint share: branch 1 at q = (1/9, 0, 0), ×2, 11 cm⁻¹, 2.1 km/s, 9.9 ps, 4.0%; branch 3 at q = (1/9, 0, 0), ×2, 28 cm⁻¹, 4.5 km/s, 1.7 ps, 3.1%; branch 3 at q = (1/9, 1/7, 0), ×2, 30 cm⁻¹, 3.9 km/s, 1.7 ps, 2.8%; branch 2 at q = (0, 0, 1/5), ×2, 15 cm⁻¹, 1.8 km/s, 6.7 ps, 2.5%; branch 2 at q = (0, 1/7, 0), ×2, 15 cm⁻¹, 2.3 km/s, 3.8 ps, 2.2%; branch 2 at q = (1/9, 0, 0), ×2, 12 cm⁻¹, 2.1 km/s, 5.3 ps, 2.1%; branch 1 at q = (1/9, 1/7, 0), ×2, 16 cm⁻¹, 2.0 km/s, 4.5 ps, 1.9%; branch 3 at q = (0, 1/7, 0), ×2, 27 cm⁻¹, 3.1 km/s, 1.9 ps, 1.9%. The modes nearest Γ also stand for the longer waves that the mesh misses, so their shares, and those of the lowest frequencies, depend on the mesh. The four-phonon rates are sampled at random, so the lifetime and share of a mode that is scattered mostly that way can be far off.", "It would be 15% higher without four-phonon scattering, the same with one isotope of each element, and the same by relaxation times, which treat every collision as resisting the flow. Tunnelling between modes gives 91% of it, or 1.2 W/(m K), which is left out of the shares of the heat above. In grains of 100 nm, whose walls scatter every phonon, it is 1.31 W/(m K), or 100% as much. That includes 1.2 W/(m K) of tunnelling, which was calculated again with the walls' scattering added to the modes' widths. Of the heat in those grains, tunnelling aside, half is carried below 34 cm⁻¹ and nine tenths below 140, and the lowest three branches carry 71%. With tunnelling, the conductivity within such a grain is 1.71 W/(m K) along a, 0.59 along b and 1.33 along c. Tunnelling isn't calculated again for the mean values without four-phonon scattering and with one isotope of each element, but is held at 1.2 W/(m K).", "By the fitted force constants, the lowest optical mode at Γ is 40 cm⁻¹, with 50% of its kinetic energy on Cl (26% on Cl3 and 17% on Cl1), 31% on K and 11% on Mn; and the lowest mode of the waves that double the cell, at q = (0, 0, 1/2), is 19 cm⁻¹, with 43% of its kinetic energy on Cl (16% on Cl2 and 14% on Cl3), 24% on Mn, 17% on K and 14% on O. Under 40 cm⁻¹ the fit can be off by tens of cm⁻¹, and can hide a weak instability. A mode can be low because its atoms are heavy, so these shares needn't show which atom is held most loosely.", "At 600 K its phonons are strongly damped. Heat then also shifts their frequencies, which is left out, and can change the value by a third or more. The widths and the four-phonon share may be too high, and the conductivity too low, since the crystal has stiff bonds, with phonons up to 3581 cm⁻¹, and where such bonds swing, as in a molecular ion, this method can overstate four-phonon scattering. Hydrogen's zero-point motion is large, and its effect on the force constants is left out. In our test, r²SCAN gave LiH 1.5 times its measured conductivity, and NaH 3 times a pressed pellet's.", "In its harmonic spectrum, by frozen waves, a mode at Γ or on the zone's boundary is too soft, beside the calculation's noise, to be sure of its frequency or that it's real.", "The remaining notes are on the crystal's structure and ground state.", "The magnetic order is undecided, since the lowest states are too close to rank with confidence.", "The gap depends on the order: in r²SCAN+U and on the same k-points, another state, with opposed spins and no net moment, has a gap that is 0.22 eV wider."]}, "run_times": {"this_property": ["Drawing of randomly displaced supercells: 3 s on 4 vCPUs (AMD EPYC).", "r²SCAN+U single point, 146 runs (spin-polarised): from 8 s (66 atoms, 2 k-points) to 35 s (88 atoms, 4 k-points) on 16 vCPUs, summing to 44 min.", "PBEsol+U single point, 2 runs (22 atoms, spin-polarised): 9 s (36 k-points) and 18 s (120 k-points) on 16 vCPUs (AMD EPYC).", "PBEsol+U relaxation (22 atoms, 36 k-points, spin-polarised, 6 steps): 16 s on 16 vCPUs (AMD EPYC).", "PBEsol+U single point with band energies, 2 runs (22 atoms, 120 k-points, spin-polarised): 23 s (bands at 22 k-points) and 26 s (bands at 130 k-points) on 16 vCPUs (AMD EPYC).", "PBEsol+U DFPT permittivity and Born charges with their ground state (22 atoms, 36 k-points, further k-points of its own for the field's response, spin-polarised): 42 s on 16 vCPUs (AMD EPYC).", "phono3py and FourPhonon, phonon Boltzmann transport with three-phonon scattering and randomly sampled four-phonon processes, after a fit of force constants to given forces (22 atoms, 315 three-phonon q-points): 19 min on 16 vCPUs (AMD EPYC).", "Together these used 17 vCPU-hours."]}}